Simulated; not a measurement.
{"formula": "DyTmH2Cl4", "space_group": "P-6m2", "property": "effective masses", "method": {"name": "r²SCAN+rVV10 without spin–orbit coupling or phonons, as the bare bands' conductivity masses, averaged over each edge's carriers at 300 K", "program": "Our DFT code and BoltzTraP2 26.3.1", "known_error": "We have no test with 4f electrons in the core, and in our tests against HSE06 with spin–orbit coupling, r²SCAN's mean masses were 8% off for the electrons of 12 semiconductors and 13% off for the holes of nine, which were mostly too light."}, "notes": ["A carrier's mass is the harmonic mean over directions.", "The distance to the next band is the least at one k-point, among the states within 0.1 eV of the edge.", "Real 4f levels, which are left out, can lie within the gap, and then take the place of a band edge.", "The remaining notes are on the crystal's structure and ground state.", "Dy and Tm are calculated as trivalent, with their 4f electrons held in the core, so those moments and levels are left out. Their PAW files are pslibrary's, regenerated with an added f projector that was set by agreement with VASP.", "Tm's empty 4f level may really lie below the conduction band, and narrow the gap.", "The gap in r²SCAN+rVV10 is usually too narrow, unless a real 4f level lies inside it."], "values": {"electron_mass_mₑ": 3.0, "electron_masses_by_direction_mₑ": {"in the ab plane": 2.3, "along c": 7.2}, "electron_density_of_states_mass_mₑ": 3.6, "effective_density_of_conduction_states_at_300_K_per_cm3": 1.7e+20, "conduction_bottom_at": "Γ", "distance_to_the_next_conduction_band_eV": 0.02, "hole_mass_mₑ": 1.9, "hole_masses_by_direction_mₑ": {"in the ab plane": 2.3, "along c": 1.4}, "hole_density_of_states_mass_mₑ": 2.2, "effective_density_of_valence_states_at_300_K_per_cm3": 8.1e+19, "valence_top_at": "Γ", "distance_to_the_next_valence_band_eV": 0.25}, "structure": {"cell": {"a": 3.678, "c": 12.932}, "sites": [["Dy", "1a", 0, 0, 0], ["Tm", "1b", 0, 0, 0.5], ["H", "1c", "1/3", "2/3", 0], ["H", "1f", "2/3", "1/3", 0.5], ["Cl", "2h", "1/3", "2/3", 0.3667], ["Cl", "2i", "2/3", "1/3", 0.1361]], "relaxed_in": "r²SCAN+rVV10", "starting_structure": "a calculated one from the Open Quantum Materials Database"}, "ground_state": {"method": "r²SCAN+rVV10", "program": "our DFT code", "energy_above_hull_meV_per_atom": 2, "magnetic_order_without_4f_moments": "none"}, "run_times": {"this_property": ["Our DFT code, r²SCAN+rVV10 single point with band energies, 3 runs (8 atoms, 72 k-points): from 15 s (bands at 80 k-points) to 20 s (bands at 43 k-points) on 4 vCPUs (Intel Xeon), summing to 55 s.", "Our DFT code, r²SCAN+rVV10 single point with band energies, 2 runs (8 atoms, 72 k-points, bands at 320 k-points): 10 to 17 s each on 16 vCPUs (Intel Xeon).", "BoltzTraP2, band interpolation and Boltzmann transport (8 atoms, 8 bands, 147 irreducible k-points): 6 s on 4 vCPUs (AMD EPYC).", "Together these used 11 vCPU-minutes."]}}